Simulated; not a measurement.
{"formula": "Ti3Si", "space_group": "I-4", "property": "relaxed structure and formation energy", "method": {"name": "r²SCAN", "program": "dft", "known_error": "On alloys and other crystals with few anions or none in our tests, it missed measured formation enthalpies by 0.05 eV per atom and volumes by 1.5% on average. Its competing phases and elements may have used any of our builds. Put on one zero, their energies agreed within 0.13 meV per atom in nine of ten, but about one magnetic run in fifty ended in another state."}, "notes": ["A learned potential took the relaxation's first steps, and DFT finished it. No distortion of lower symmetry was looked for, except any that an order of spins or orbitals brings, so the crystal may be unstable against one.", "The hull is built from a list of measured and predicted phases of these elements, in the same method. Most of those were relaxed by a learned potential and then loosely by DFT, which in a few left the potential's cell as it was.", "In our tests the cohesive energies of 22 transition metals missed by 0.4 eV per atom on average, and a compound carries its elements' errors in proportion.", "The states at the Fermi level are averaged over about 0.1 eV.", "A label such as Ti1 counts that element's sites, in the structure's order.", "The formation energy is relative to ω-Ti (lower in r²SCAN than its usual form) and diamond Si."], "caution": "Some of these results are doubtful; see the notes after them.", "values": {"formation_energy_eV_per_atom": -0.512, "energy_above_hull_meV_per_atom": 23, "cohesive_energy_eV_per_atom": 5.19, "band_gap_eV": 0.0, "states_at_fermi_level_per_eV_per_atom": 0.9, "unenhanced_sommerfeld_coefficient_mJ_per_K2_per_mol_of_atoms": 2.11, "density_g_per_cm3": 4.38, "volume_Å3_per_atom": 16.27, "magnetic_order": "antiferromagnetic", "kind_of_order_is_decided_in_this_method": true, "net_moment_μB_per_formula_unit": 0.0, "dimensions_of_bonding": 3, "is_polar": false, "nearest_neighbours_Å": {"Ti–Si": 2.56}, "neighbours": {"Ti1": "4 Si at 2.59 to 2.66 Å and 10 Ti at 2.84 to 3.44 Å", "Ti2": "2 Si at 2.57 and 2.69 Å and 12 Ti at 2.77 to 3.42 Å", "Ti3": "3 Si (1 at 2.56, 1 at 2.64 and 1 at 2.72 Å) and 10 Ti at 2.83 to 3.28 Å", "Si": "9 Ti at 2.56 to 2.72 Å"}, "shortest_distances_of_other_pairs_Å": {"Si–Si": 3.78}, "lowest_mixture_of_other_formulas": [{"formula": "Ti2Si", "space_group": "I4/mcm", "share_of_atoms": 0.75, "formation_energy_eV_per_atom": -0.714, "structure_is_by_analogy": true}, {"formula": "Ti", "share_of_atoms": 0.25}], "energy_above_that_mixture_meV_per_atom": 23}, "structure": {"cell": {"a": 10.122, "c": 5.082}, "sites": [["Ti", "8g", 0.028, 0.1422, 0.2302], ["Ti", "8g", 0.0822, 0.6093, 0.0256], ["Ti", "8g", 0.1847, 0.7179, 0.4957], ["Si", "8g", 0.038, 0.208, 0.7234]], "relaxed_in": "r²SCAN", "before_relaxation": {"source": "a calculated one from the Alexandria database", "space_group": "I-4", "cell": {"a": 10.132, "c": 5.069}, "sites": [["Ti", "8g", 0.0276, 0.1409, 0.2292], ["Ti", "8g", 0.0814, 0.6093, 0.028], ["Ti", "8g", 0.1848, 0.7176, 0.4935], ["Si", "8g", 0.0375, 0.209, 0.7222]]}}, "notes_on_the_results": {"notes": ["Another structure of this formula, one from the Materials Project in space group P4_2/n, lies 15 meV per atom below the crystal. That structure has a formation energy of −0.527 eV per atom and 16.4 Å³ per atom, and is listed with 32 atoms in its primitive cell. On its own mesh of k-points, that structure's gap is zero in r²SCAN. The Materials Project or the COD lists a sample in that space group.", "The relaxed crystal is itself among the listed phases, one built by analogy with a form of Ti₃Ge.", "DFT often gives a metal weak moments that the real one lacks, so this one's may not be real."]}, "run_times": {"relaxation_and_ground_state": ["The learned potential PET-MAD, first guess at the structure, which DFT may not use (16 atoms): 16 s on 4 vCPUs (Intel Xeon).", "r²SCAN single point, 4 runs (16 atoms): from 18 s (160 k-points, light settings) to 44 s (45 k-points, spin-polarised) on 4 vCPUs (AMD EPYC), summing to 2.1 min.", "r²SCAN single point, 13 runs: from 14 s (16 atoms, 375 k-points) to 2.4 min (32 atoms, 96 k-points, spin-polarised, light settings) on 16 vCPUs (AMD EPYC), summing to 10 min.", "r²SCAN relaxation, 3 runs (16 atoms): from 18 s (160 k-points, 6 steps) to 2.9 min (375 k-points, spin-polarised, 6 steps) on 16 vCPUs (AMD EPYC), summing to 3.5 min.", "r²SCAN single point with band energies (16 atoms, 375 k-points, bands at 309 k-points, spin-polarised): 2.3 min on 16 vCPUs (AMD EPYC).", "Together these used 4.4 vCPU-hours."]}}